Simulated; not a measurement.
{"formula": "GeB4O7", "space_group": "Pmn2_1", "property": "elastic stiffness", "method": {"name": "r²SCAN, from the stresses under strains of about 1% with the atoms relaxed, at 0 K", "program": "dft", "known_error": "In our tests of r²SCAN on semiconductors and insulators without moments, the bulk modulus was typically 6% from the measured one (167 crystals), and the shear modulus 4%, mostly too high (57)."}, "notes": ["The constants are the independent ones, in Voigt's notation, with x along a and y in the plane of a and b.", "The first three moduli are a polycrystal's, as Hill's means of Reuss's and Voigt's bounds, and they give the sound speeds and the Debye temperature. The hydrostatic bulk modulus is a single crystal's, in the limit of zero pressure. The minimum conductivity is Cahill's estimate of what vibrations alone would carry in the same solid fully disordered, at high temperature, and isn't the crystal's.", "An elastically stable crystal can still have unstable vibrations.", "The remaining notes are on the crystal's structure and ground state.", "The gap in r²SCAN is typically 20 to 30% too narrow, by our tests."], "structure": {"cell": {"a": 10.705, "b": 4.404, "c": 4.212}, "sites": [["Ge", "2a", 0, 0.1745, 0], ["B", "4b", 0.1227, 0.6724, 0.3801], ["B", "4b", 0.2496, 0.8264, 0.8468], ["O", "2a", 0, 0.7861, 0.2727], ["O", "4b", 0.135, 0.3509, 0.2941], ["O", "4b", 0.1413, 0.7128, 0.7086], ["O", "4b", 0.2215, 0.8655, 0.2027]], "relaxed_in": "r²SCAN", "starting_structure": "a calculated one from the Alexandria database"}, "values": {"bulk_modulus_GPa": 139, "shear_modulus_GPa": 127, "young_modulus_GPa": 292, "poisson_ratio": 0.15, "elastically_stable": true, "elastic_constants_GPa": {"C11": 308, "C12": 69.2, "C13": 30.0, "C22": 344, "C23": 28.6, "C33": 345, "C44": 103, "C55": 119, "C66": 130}, "density_g_per_cm3": 3.81, "hydrostatic_bulk_modulus_GPa": 139, "bulk_modulus_bounds_GPa": [139, 139], "shear_modulus_bounds_GPa": [126, 128], "universal_anisotropy_index": 0.11, "bulk_over_shear_modulus": 1.09, "young_moduli_along_x_y_z_GPa": [292, 327, 341], "linear_compressibilities_along_x_y_z_per_TPa": [2.51, 2.19, 2.5], "longitudinal_sound_speed_km_per_s": 8.99, "transverse_sound_speed_km_per_s": 5.77, "mean_sound_speed_km_per_s": 6.34, "debye_temperature_K": 933, "minimum_lattice_thermal_conductivity_W_per_m_K": 2.8}, "ground_state": {"method": "r²SCAN", "program": "dft", "energy_above_hull_meV_per_atom": 33, "magnetic_order": "none"}, "run_times": {"this_property": ["r²SCAN relaxation in a fixed cell for the elastic constants, 7 runs (24 atoms, 100 k-points): from 12 s (1 step) to 19 s (5 steps) on 16 vCPUs (AMD EPYC), summing to 1.9 min."]}}